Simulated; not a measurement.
{"formula": "Ca7Ni4Sn13", "space_group": "P4/m", "property": "optical response and colour of a metal", "method": {"name": "r²SCAN", "program": "dft", "known_error": "In our tests on 21 metals, its reflectance near 633 nm missed the measured one by 4 percentage points in the median, but by 19 to 28 in copper, TiN and AuAl₂, and in an earlier test by 38 in VN."}, "notes": ["The spectrum is that of independent particles, without local fields or spin–orbit coupling. The free electrons' damping isn't calculated, but taken as 0.1 eV. The transitions between bands are smeared by 0.1 eV, and their lifetimes, which would smooth peaks and dips, are left out.", "A reflectance is a flat surface's at normal incidence, and the colour is that of its mirror reflection in daylight. They and ε are means over polarisations. The film is free-standing and has that mean ε, and the sunlight is AM1.5G. The sphere is far smaller than the wavelength, and a value for a range is a mean over photon energy.", "The lowest plasmon is taken as the first energy at which ε₁ rises through zero with an ε₂ under 2, or under 5 if that zero is sharp. The strongest peak of energy loss can lie far higher. Over 8 eV ε₁ often grazes zero, so the plasmon can be many eV wide, and another zero could have counted. Its energy hasn't been tested against measurement."], "values": {"unscreened_plasma_energy_of_free_electrons_eV": 2.65, "least_unscreened_plasma_energy_over_polarisations_eV": 2.0, "polarisation_of_plasmon_and_onset": "along c", "lowest_plasmon_eV": 13.52, "interband_onset_eV": null, "reflectance_percent": {"450 nm": 54, "550 nm": 54, "633 nm": 53, "650 nm": 53}, "permittivity_at_633_nm": {"ε1": -0.16, "ε2": 21}, "interband_ε2": {"0.5 eV": 67, "0.75 eV": 45, "1 eV": 35, "1.25 eV": 30, "1.5 eV": 26, "2 eV": 20, "3 eV": 14, "5 eV": 6.5}, "plasmonic_quality_−ε1/ε2_at_633_nm": 0.01, "colour_CIELAB": {"L*": 78, "a*": -1, "b*": 0, "C*": 1}, "sunlight_absorbed_by_an_opaque_piece_percent": 43, "daylight_through_a_10_nm_film_percent": 22, "width_of_hyperbolic_range_eV": 0.0, "absorption_of_a_small_sphere_in_water_um2_per_um3": {"400 to 700 nm": 14, "700 to 1350 nm": 5.7}, "mean_interband_ε2_from_800_to_2500_nm": 38}, "structure": {"cell": {"a": 11.209, "c": 4.586}, "sites": [["Ca", "1a", 0, 0, 0], ["Ca", "2f", 0, 0.5, 0.5], ["Ca", "4k", 0.3299, 0.3386, 0.5], ["Ni", "4j", 0.1194, 0.7255, 0], ["Sn", "1c", 0.5, 0.5, 0], ["Sn", "4j", 0.1104, 0.2844, 0], ["Sn", "4j", 0.2134, 0.5192, 0], ["Sn", "4k", 0.076, 0.8091, 0.5]], "relaxed_in": "r²SCAN", "starting_structure": "a measured one from the Crystallography Open Database"}, "ground_state": {"method": "r²SCAN", "program": "dft", "energy_above_hull_meV_per_atom": 1, "magnetic_order": "none"}, "notes_on_the_results": {"notes": ["The free electrons' plasma energy is 2.65 eV (2.0 across c and 3.6 along c). The plasmon is given for light polarised along c, where the crystal conducts best. That polarisation's ε₁ first rises through zero at 1.29 eV, but with an ε₂ of 16 that is too damped to count as a plasmon. The lowest zero that is sharp, or has little loss, is the plasmon at 13.52 eV.", "For light polarised along c, the ε₂ of the transitions between bands is already over 1 at 0.3 eV, the lowest energy that is looked at, so no onset is given. A clear window, in which it stays under 1 just above the plasmon, is looked for only where the plasmon lies under 5 eV.", "At 633 nm, by axis, ε is −3.7 + 25i across c and 7.0 + 12i along c. Depending on the polarisation, it reflects 60% across c and 39% along c, a contrast of 21 points.", "The absorption of a small sphere of it in water has no strong, clear peak between 0.5 and 5 eV, but rises to 83 μm² per μm³ by 5 eV. The sphere's plasmon needs ε₁ near −3.5 and a small ε₂.", "From 1.40 eV to 2.91 eV, ε₁ is negative for one polarisation and positive for another, and that is the widest of several such stretches. But to count as hyperbolic it has to be larger in size than ε₂ in both, and no such range is 0.05 eV wide. Within that stretch it comes nearest at 2.36 eV, where ε is −3.7 + 20i across c and 3.8 + 17i along c."]}, "run_times": {"this_property": ["r²SCAN single point with independent-particle optics (24 atoms, 108 k-points, 215 empty bands): 49 min on 16 vCPUs (AMD EPYC)."]}}